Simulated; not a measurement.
{"formula": "Ba2IrPtZn6", "space_group": "Fm-3m", "property": "optical response and colour of a metal", "method": {"name": "r²SCAN", "program": "dft", "known_error": "In our tests on 21 metals, its reflectance near 633 nm missed the measured one by 4 percentage points in the median, but by 19 to 28 in copper, TiN and AuAl₂, and in an earlier test by 38 in VN."}, "notes": ["The spectrum is that of independent particles, without local fields or spin–orbit coupling. The free electrons' damping isn't calculated, but taken as 0.1 eV. The transitions between bands are smeared by 0.1 eV, and their lifetimes, which would smooth peaks and dips, are left out.", "A reflectance is a flat surface's at normal incidence, and the colour is that of its mirror reflection in daylight. They and ε are means over polarisations. The film is free-standing and has that mean ε, and the sunlight is AM1.5G. The sphere is far smaller than the wavelength, and a value for a range is a mean over photon energy.", "The lowest plasmon is taken as the first energy at which ε₁ rises through zero with an ε₂ under 2, or under 5 if that zero is sharp. The strongest peak of energy loss can lie far higher. Over 8 eV ε₁ often grazes zero, so the plasmon can be many eV wide, and another zero could have counted. Its energy hasn't been tested against measurement."], "structure": {"cell": {"a": 9.758}, "sites": [["Ba", "8c", 0.25, 0.25, 0.25], ["Ir", "4a", 0, 0, 0], ["Pt", "4b", 0.5, 0.5, 0.5], ["Zn", "24e", 0.2486, 0, 0]], "relaxed_in": "r²SCAN", "starting_structure": "a calculated one from the Alexandria database"}, "values": {"unscreened_plasma_energy_of_free_electrons_eV": 3.71, "lowest_plasmon_eV": 10.65, "interband_onset_eV": null, "reflectance_percent": {"450 nm": 43, "550 nm": 36, "633 nm": 33, "650 nm": 32}, "permittivity_at_633_nm": {"ε1": 11, "ε2": 6.7}, "interband_ε2": {"0.5 eV": 1.4, "0.75 eV": 5.7, "1 eV": 9.4, "1.25 eV": 5.3, "1.5 eV": 2.7, "2 eV": 7.2, "3 eV": 14, "5 eV": 7.4}, "colour_CIELAB": {"L*": 66, "a*": 2, "b*": -8, "C*": 8}, "sunlight_absorbed_by_an_opaque_piece_percent": 62, "daylight_through_a_10_nm_film_percent": 41, "absorption_of_a_small_sphere_in_water_um2_per_um3": {"400 to 700 nm": 10, "700 to 1350 nm": 10}, "mean_interband_ε2_from_800_to_2500_nm": 5.5}, "ground_state": {"method": "r²SCAN", "program": "dft", "energy_above_hull_meV_per_atom": 0, "magnetic_order": "none"}, "notes_on_the_results": {"notes": ["The mean ε₁ first rises through zero at 1.31 eV, but with an ε₂ of 4.7 that is too damped to count as a plasmon. With such a loss a zero counts only if its width is under a fifth of its energy, and this one's width is 0.39 eV. The lowest zero that is sharp, or has little loss, is the plasmon at 10.65 eV.", "Up to 8 eV, the mean ε₂ of the transitions between bands has local peaks of 9.8 at 1.0 eV and 15 at 2.9 eV. It is already over 1 at 0.3 eV, the lowest energy that is looked at, so no onset is given. A clear window, in which it stays under 1 just above the plasmon, is looked for only where the plasmon lies under 5 eV.", "Between 0.5 and 5 eV, a small sphere of it in water absorbs with its most prominent peak at 1.28 eV, where its cross-section for each volume is 20 μm² per μm³ and ε is −0.68 + 5.2i. By 5 eV that cross-section has risen further, to 68. The sphere's plasmon needs ε₁ near −3.5 and a small ε₂."]}, "run_times": {"this_property": ["r²SCAN single point with independent-particle optics (10 atoms, 7×7×7 k-mesh, 150 bands, k·p interpolation between the k-points): 62 s on 4 vCPUs (AMD EPYC)."]}}